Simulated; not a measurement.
{"formula": "Sr2Cu2NpS5", "space_group": "C2/m", "property": "magnetic ground state among collinear orders", "method": {"name": "r²SCAN", "program": "dft", "known_error": "On compounds of Ce, Yb and the actinides in our tests, it told rightly whether a magnet has a net moment or is an antiferromagnet in 29 of 41, and gave moments to 30 of 43 that have no magnetic order."}, "notes": ["The moments are spins alone, and a site's is that within a sphere whose radius is about 0.4 of its atom's shortest bond.", "A label such as S2 counts that element's sites, in the structure's order.", "The values with spin–orbit coupling rest on a further run, with no atom moved and the spins started along c. All the others leave it out. A small change in an actinide's spin doesn't show that the coupling matters little.", "A partly filled 5f shell has several states in r²SCAN, and a calculation can end in one that is up to 0.1 eV per atom above the lowest, with another gap and another ranking of the magnetic orders.", "The moments on neptunium are the spins alone, without the orbital moment, which opposes the spin and is usually as large or larger. The real moments on neptunium, and their order, may be quite different, or they may vanish.", "r²SCAN puts the filled 5f levels of neptunium too high and the empty ones too low, so the real gap may be much wider than r²SCAN's."], "caution": "Some of these results are doubtful; see the notes after them.", "structure": {"cell": {"a": 13.056, "b": 3.983, "c": 9.298, "beta": 116.16}, "sites": [["Sr", "4i", 0.172, 0, 0.6991], ["Cu", "4i", 0.4406, 0, 0.6993], ["Np", "2a", 0, 0, 0], ["S", "2d", 0, 0.5, 0.5], ["S", "4i", 0.1549, 0, 0.3072], ["S", "4i", 0.3848, 0, 0.0707]], "relaxed_in": "r²SCAN", "starting_structure": "a calculated one, made by putting other elements into a structure from the Materials Project or the Crystallography Open Database and relaxing it with the learned potential PET-OMat"}, "values": {"magnetic_order": "antiferromagnetic", "kind_of_order_is_decided_in_this_method": false, "net_moment_μB_per_formula_unit": 0.0, "site_moments_μB": {"Cu": [0.04, -0.04], "Np": [3.0, -3.0], "S2": [0.04, -0.04], "S3": [0.04, -0.04]}, "with_spin_orbit": {"sizes_of_spin_moments_μB": {"Np": 2.83}}, "without_it_on_the_same_k_points": {"sizes_of_spin_moments_μB": {"Np": 3.0}}, "list_of_orders": [{"order": "the ground state's order (spins opposed in none of the Np–Np pairs at 3.98 Å, all at 6.83 Å and none at 8.92 Å)", "energy_meV_per_magnetic_atom": -1.0}, {"order": "parallel spins", "energy_meV_per_magnetic_atom": 0}, {"order": "spins opposed in none of the Np–Np pairs at 3.98 Å, none at 6.83 Å and all at 8.92 Å", "energy_meV_per_magnetic_atom": 0.1}, {"order": "spins opposed in all of the Np–Np pairs at 3.98 Å, half at 6.83 Å and half at 8.92 Å", "energy_meV_per_magnetic_atom": 0.2}]}, "ground_state": {"method": "r²SCAN", "program": "dft", "energy_above_hull_meV_per_atom": 0}, "notes_on_the_results": {"notes": ["By their coarse meshes of k-points, the list's energies can be several meV off.", "The magnetic order is undecided, since the lowest states are too close to rank with confidence. One of them has a net moment of 3.0 μB per formula unit, and the values are for another. Spins are parallel out to 3.98 Å, and opposed in all of the Np–Np pairs at 6.83 Å and in none at 7.97 Å.", "This is the lowest state found from six collinear starts. The list's distances and energies, per Np, are from rougher runs with fewer k-points, on the structure relaxed from parallel spins. With the full k-points, and relaxed only where that promised a gain, this state lies 0.7 meV per Np below parallel spins. Relaxing this order promised next to no gain, so its structure is the one to which the parallel start relaxed. The gap depends on the order: in r²SCAN and on the same k-points, another state, with a net moment of 3.0 μB per formula unit, has a gap that is 0.08 eV narrower. In the rougher runs, an opposed order at +0.2 meV per Np has a gap in r²SCAN that is 0.18 eV wider than parallel spins'. The list leaves out further states, from +0.4 up."]}}